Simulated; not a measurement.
{"formula": "MgMnGa2O6", "space_group": "R3", "property": "orbital make-up of the electronic states", "method": {"name": "r²SCAN+U (U = 1.7 eV on Mn), with Löwdin's projections of the states", "program": "our DFT code", "known_error": "In our tests on eleven compounds of Cr to Ni, VASP's U, which acts on other orbitals than our DFT code's, gave the d states 1 to 9 points more of the valence edge, in one made the lowest empty state another band's, and moved the d states' centre up by up to 0.4 eV and the anion's p down by up to 0.6 in the five where those were compared, while another choice of orbitals often changes a share by 10 to 60% of itself."}, "notes": ["Our DFT code projects the states on free atoms' orbitals, made orthogonal by Löwdin's method, and our own script averages over energy, so counts and shares are approximate.", "A shell's centre is the mean energy of the middle 80% of its filled states, over all its element's atoms, and its marks are the means around their 10% and 90% points. Its count includes its share of the bonds, so a formally empty shell has one too.", "What a shell has below the lowest energy that is counted, as in the 2s bands of N, O and F, is left out, so its count can be short.", "Energies are from the valence-band top, and states are counted down to −12 eV, or −17 for Ga 4s. A shell may have gaps between its marks, so its centre is a mean and needn't be a level. Weight in a distant band can pull a mark far out, and the centre too.", "The U lowers the filled states of the shell that it acts on and raises the empty ones, so these figures depend on its size.", "The shares of the highest filled and the lowest empty state are means over any states that are degenerate with them. Those within 0.3 eV can differ, since a flatter band nearby can outweigh that state.", "The rest of the states lies in shells that aren't named, such as most elements' outer s, or in no orbital, as between the atoms. Most metals' empty p shells aren't projected on, so their neighbours' counts and shares take in part of that weight.", "The remaining notes are on the crystal's structure and ground state.", "In our tests on oxides, the gap in r²SCAN with a U missed measured ones by 0.5 eV on average, and was about as often too wide as too narrow.", "r²SCAN+U can choose the wrong magnetic order, or give one to a crystal that really has none."], "structure": {"cell": {"a": 4.978, "c": 13.484}, "sites": [["Mg", "3a", 0, 0, 0], ["Mn", "3a", 0, 0, 0.4882], ["Ga", "3a", 0, 0, 0.2841], ["Ga", "3a", 0, 0, 0.7919], ["O", "9b", 0.0125, 0.7137, 0.3967], ["O", "9b", 0.0241, 0.3459, 0.5581]], "relaxed_in": "r²SCAN+U (U = 1.7 eV on Mn)", "starting_structure": "a calculated one from the Alexandria database"}, "values": {"filled_shells": {"Mn 3d": {"electrons_per_atom": 4.8, "centre_eV": -3.43, "lower_mark_eV": -5.6, "upper_mark_eV": -1.0}, "Ga 4s": {"electrons_per_atom": 0.5, "centre_eV": -5.46, "lower_mark_eV": -6.9, "upper_mark_eV": -2.6}, "Ga 4p": {"electrons_per_atom": 0.7, "centre_eV": -3.51, "lower_mark_eV": -5.4, "upper_mark_eV": -1.3}, "O 2p": {"electrons_per_atom": 5.0, "centre_eV": -2.23, "lower_mark_eV": -5.1, "upper_mark_eV": -0.3}}, "shares_within_0.3_eV_of_the_valence_band_top_percent": {"O 2p": 91, "Mn 3d": 6, "the rest": 2}, "shares_within_0.3_eV_of_the_conduction_band_bottom_percent": {"Mn 3d": 51, "O 2p": 40, "Ga 4p": 2, "Ga 4s": 1, "the rest": 7}, "shares_of_the_highest_filled_state_percent": {"O 2p": 87, "Mn 3d": 10, "the rest": 2}, "shares_of_the_lowest_empty_state_percent": {"Mn 3d": 53, "O 2p": 35, "Ga 4p": 3, "Ga 4s": 1, "the rest": 9}}, "ground_state": {"method": "r²SCAN+U", "program": "our DFT code", "energy_above_hull_meV_per_atom": 26, "magnetic_order": "antiferromagnetic"}, "run_times": {"this_property": ["Our DFT code, r²SCAN+U single point with density of states (20 atoms, 108 k-points, 1,183-point k-mesh for the density of states, spin-polarised): 5.0 min on 16 vCPUs (AMD EPYC)."]}}